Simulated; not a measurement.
{"formula": "La2HfVN5", "space_group": "Cmc2_1", "property": "spontaneous polarisation and its reversal", "method": {"name": "r²SCAN, with a search for a non-polar structure from which the Berry phase could be followed, at 0 K", "program": "The DFT code, with our own scripts for that search", "known_error": "In our tests on eight crystals a second program repeated the reference's energy within about 4 meV per atom, but those references all had sound paths to their crystals, and lay less than 200 meV per atom above them."}, "notes": ["The reference was relaxed with its symmetry held, and is given with its own axes, origin and order of sites.", "Of three far references that were found, DFT was given only the two that a learned potential, PET-OMat, chose after relaxing each itself. No value here is the potential's.", "References were sought only in the crystal's primitive cell. An antipolar order that needs a larger cell wasn't tried, and could lie far lower, even below the crystal.", "The values leave out spin–orbit coupling.", "The remaining notes are on the crystal's structure and ground state.", "The gap in r²SCAN is typically 20 to 30% too narrow, by our tests."], "caution": "Some of these results are doubtful; see the notes after them.", "structure": {"cell": {"a": 3.385, "b": 14.308, "c": 10.668}, "sites": [["La", "4a", 0, 0.1142, 0], ["La", "4a", 0, 0.136, 0.3448], ["Hf", "4a", 0, 0.2028, 0.6397], ["V", "4a", 0, 0.4494, 0.2416], ["N", "4a", 0, 0.0353, 0.6657], ["N", "4a", 0, 0.2929, 0.0132], ["N", "4a", 0, 0.3284, 0.2843], ["N", "4a", 0, 0.3432, 0.6653], ["N", "4a", 0, 0.4953, 0.8857]], "relaxed_in": "r²SCAN", "starting_structure": "a calculated one from the Alexandria database"}, "values": {"spontaneous_polarisation_μC_per_cm2": null, "switching_barrier_upper_bound_meV_per_atom": null, "polar_well_depth_upper_bound_meV_per_atom": null, "ideal_switching_field_upper_bound_MV_per_cm": null, "reference_energy_above_the_crystal_meV_per_atom": 245, "reference_structure": {"space_group": "Cmcm", "cell": {"a": 3.399, "b": 15.889, "c": 9.604}, "sites": [["La", "8f", 0, 0.3951, 0.0601], ["Hf", "4c", 0, 0.7205, 0.25], ["V", "4c", 0, 0.074, 0.25], ["N", "4a", 0, 0, 0], ["N", "4c", 0, 0.5343, 0.25], ["N", "4c", 0, 0.8428, 0.25], ["N", "8f", 0, 0.1708, 0.1201]]}}, "ground_state": {"method": "r²SCAN", "program": "dft", "energy_above_hull_meV_per_atom": 23, "magnetic_order": "none"}, "notes_on_the_results": {"notes": ["No polarisation or barrier is given. The reference is a non-polar structure halfway to the reversed crystal, but it has no gap, or one under 0.15 eV, in r²SCAN (whose gaps are usually too narrow). Each atom is taken straight to a nearby place of its kind in the reversed copy, so routes on which a group turns far, and most on which layers slide, aren't tried.", "With no path to it, a reference this high says little of how firmly the crystal is polar, and no depth is given for the polar well.", "The search went on to far references, which take a large shear, or a shift of over 1.2 Å for some atom or 0.56 Å as a root mean square. Their paths' values are printed only for comparison, since a real crystal may well not switch by so long a route.", "A far one, in space group C2/c, lies 464 meV per atom above the crystal. Its unrelaxed path's barrier is 644 meV per atom, and it carries 113 μC/cm².", "A far one, in space group C2/c, lies 434 meV per atom above the crystal. It gives no polarisation, since it has no gap, or one under 0.15 eV, in r²SCAN (whose gaps are usually too narrow)."]}, "run_times": {"this_property": ["r²SCAN relaxation (18 atoms, 40 k-points, 9 steps): 43 s on 4 vCPUs (Intel Xeon).", "r²SCAN relaxation, 5 runs (18 atoms): from 8 s (80 k-points, 4 steps) to 26 s (192 k-points, 3 steps) on 16 vCPUs, summing to 1.7 min.", "r²SCAN single point, 4 runs (18 atoms): from 13 s (432 k-points) to 45 s (360 k-points) on 16 vCPUs, summing to 1.7 min.", "The learned potential PET-OMat, screening of polarisation-switching paths (18 atoms, 3 paths): 17 s on 4 vCPUs (Intel Xeon).", "r²SCAN single point with band energies, 2 runs (18 atoms, 108 k-points): 14 s (bands at 20 k-points) and 37 s (bands at 173 k-points) on 16 vCPUs.", "r²SCAN single point with Berry-phase polarisation, 10 runs (18 atoms, 192 k-points): 9 to 54 s each on 16 vCPUs, summing to 4.8 min.", "r²SCAN single point with Berry-phase polarisation (18 atoms, 192 k-points): 41 s on 4 vCPUs (Intel Xeon).", "Together these used 2.5 vCPU-hours."]}}